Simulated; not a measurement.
{"material": "amorphous Sn₅₆Mg₂₃Zn₁₆W₅ oxide", "nominal_atomic_percent": {"Mg": 8.65, "O": 62.41, "Sn": 21.05, "W": 1.88, "Zn": 6.02}, "how_its_cells_were_made": "The learned potential PET-MAD-S 1.6 cooled 6 melts of about 100 atoms (starting temperature 3200 to 4100 K) at 70 to 89 K/ps, with its pressure corrected to DFT's, to 45% of their starting temperature, and then to 300 K in a few ps. VASP, in r²SCAN+rVV10 without spin, then relaxed each glass's atoms and volume at 0 K. Springs kept the hot anions from pairing. So fast a quench leaves more disorder than a real glass has, and the composition may really crystallise or unmix.", "cell": "Number 6 of 6. One cell's values scatter about the glass's.", "atoms_in_the_cell": {"Mg": 9, "O": 62, "Sn": 22, "W": 1, "Zn": 6}, "structure": {"method": "A learned potential's quench, last relaxed in r²SCAN+rVV10 by our DFT code.", "cubic_cell_side_angstrom": 10.828, "positions_angstrom": {"Mg": [[9.77, 1.31, 3.82], [4.44, 9.13, 5.76], [2.03, 10.8, 4.41], [4.77, 5.31, 9.67], [9.84, 6.53, 1.6], [0.32, 7.09, 4.92], [0.89, 2.05, 6.04], [6.14, 0.2, 1.57], [4.2, 3.52, 1.18]], "O": [[2.72, 5.93, 3.54], [7.67, 7.02, 8.37], [6.08, 0.91, 3.38], [7.44, 1.91, 5.58], [2.69, 1.38, 5.61], [6.24, 8.04, 10.47], [5.65, 6.51, 2.6], [2.38, 5.3, 9.1], [8.75, 10.39, 3.97], [7.87, 10.02, 1.11], [2.32, 0.4, 2.5], [5.87, 3.65, 2.18], [10.21, 8.72, 0.67], [5.58, 6.31, 5.25], [8.92, 9.63, 9.29], [0.13, 3.14, 2.6], [7.89, 7.03, 5.63], [9.02, 6.61, 10.61], [6.25, 10.7, 9.09], [8.01, 10.2, 6.46], [0.85, 2.5, 7.91], [8.69, 1.99, 7.92], [9.69, 4.43, 8.04], [4.21, 3.4, 10.04], [10.05, 0.97, 10.24], [1.81, 6.67, 6.34], [0.31, 8.36, 3.35], [10.75, 5.61, 3.64], [3.22, 3.74, 7.11], [8.46, 7.77, 2.57], [6.89, 1.84, 0.1], [4.01, 7.33, 9.85], [3.8, 5.62, 0.76], [5.86, 8.37, 7.19], [2.72, 8.15, 1.26], [10.59, 8.32, 6.32], [1.09, 2.9, 10.5], [8.53, 5.06, 2.0], [0.83, 5.86, 1.02], [4.9, 3.41, 4.88], [7.77, 4.39, 4.7], [6.63, 4.87, 10.36], [1.58, 0.06, 0.01], [5.39, 0.26, 6.17], [10.07, 3.09, 5.24], [3.87, 10.11, 9.91], [3.46, 1.5, 8.45], [9.03, 3.71, 10.46], [1.1, 7.99, 9.42], [8.29, 2.5, 2.81], [6.0, 8.91, 4.39], [4.98, 5.96, 7.76], [3.34, 9.07, 7.51], [7.22, 4.78, 7.37], [4.45, 1.17, 0.79], [4.96, 9.4, 1.67], [2.87, 9.08, 4.64], [5.83, 2.31, 7.9], [2.55, 3.15, 2.0], [0.21, 0.49, 5.09], [0.79, 10.21, 8.06], [10.42, 0.53, 2.14]], "Sn": [[1.5, 4.74, 2.53], [8.53, 3.52, 6.5], [7.49, 3.65, 0.97], [1.1, 1.67, 1.39], [6.54, 2.82, 3.9], [9.7, 9.48, 2.47], [2.15, 6.67, 10.58], [7.09, 0.78, 7.47], [1.41, 8.3, 7.4], [8.3, 5.3, 9.27], [6.98, 7.25, 3.85], [0.03, 9.88, 9.92], [3.27, 10.27, 1.03], [2.43, 3.27, 8.95], [5.0, 8.83, 8.93], [4.28, 2.16, 6.42], [10.21, 2.67, 9.22], [9.4, 4.13, 3.52], [8.19, 8.39, 10.66], [4.79, 7.45, 1.08], [6.92, 10.59, 4.76], [5.11, 1.55, 9.75]], "W": [[6.56, 6.58, 6.93]], "Zn": [[9.9, 10.03, 5.94], [8.23, 0.5, 10.49], [3.15, 5.66, 7.13], [2.57, 10.71, 8.51], [4.41, 5.28, 4.15], [2.28, 8.02, 3.21]]}}, "density": {"method": "The volume that VASP's r²SCAN+rVV10 gave after the learned potential's quench.", "known_error": "It was 4% from the measured density (root mean square) in 45 oxide glasses and dense films.", "g_per_cm3": 5.75}, "thermal_conductivity": {"method": "Calculated by the harmonic theory of Allen and Feldman, in r²SCAN+rVV10 without spin, by our plane-wave PAW DFT code. That relaxed the cell's atoms again at its volume, to 0.003 eV/Å, and found its force constants by perturbation theory, at 500 eV and Γ. They were interpolated to 4×4×4 wavevectors, with the long-ranged forces of the Born charges. A mode's diffusivity sums its couplings to the others by the heat flux, and we gave that sum's delta function a Gaussian's standard deviation of 1.1 meV, which is four spacings of the lower half of the modes. The modes have Bose–Einstein statistics, and the structure is frozen at every temperature. Anharmonicity, the long free paths of sound waves, any electrons' heat and a film's interfaces are left out.", "known_error": "It usually reads low, and it failed its check on films. For about 55 bulk oxide glasses at room temperature, it gave a median 0.8 of the measured value, and 0.65 to 1.1 for eight in ten. About a quarter of those were measured as diffusivities, which we multiplied by our own heat capacities. For 19 oxide and nitride films the median was 0.8 too, but that range was 0.5 to 1.6, and it predicted the changes between one laboratory's films no better than assuming none. In–Zn and In–Ga–Zn oxides read 0.45 to 0.75, and no oxide of Hf or Zr could be checked. Other temperatures are nearly unchecked, and the cold values can be much lower still, as Si₃N₄'s was at 100 K.", "at_300_k_w_per_m_k": 0.77, "along_x_y_and_z_at_300_k_w_per_m_k": [0.761, 0.773, 0.777], "by_temperature_w_per_m_k": {"100 K": 0.405, "150 K": 0.55, "200 K": 0.65, "250 K": 0.721, "300 K": 0.77, "400 K": 0.831, "500 K": 0.864, "600 K": 0.884}}, "dielectric_response": {"method": "Perturbation theory in r²SCAN+rVV10 by our DFT code, on a shifted 2×2×2 mesh, with the ions' part from the harmonic modes at Γ. One soft mode can dominate that part in a cell.", "known_error": "These weren't themselves checked against measurements. In 356 oxide cells both constants were a median 2% above those of a method in VASP, whose static constant erred by about 25% against measured oxides. That one was 1.6 to 1.8 times too high for five of nine films with much La or Zr, and only 0.4 to 0.6 of the four highest measured constants, those of Nb₂O₅, SrTa₂O₆, LaLuO₃ and a bismuth borate.", "electronic_dielectric_constant": 3.89, "static_dielectric_constant": 14.1, "mean_born_charges_e": {"Mg": 2.14, "O": -2.02, "Sn": 3.93, "W": 6.62, "Zn": 2.14}}, "run_times": ["r²SCAN+rVV10 relaxation, perturbation theory with a field and Allen–Feldman sums in our DFT code (100 atoms): 655 s on 16 vCPUs (AMD EPYC)."]}